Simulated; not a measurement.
{"material": "amorphous As₂₈Se₅₇Te₁₅", "family": "infrared chalcogenide glasses", "design": {"base": "Se", "second": "Te", "second_percent": 15, "third": "As", "third_percent": 28, "fourth": null, "fourth_percent": 0}, "nominal_atomic_percent": {"As": 28.0, "Se": 57.0, "Te": 15.0}, "method": "One cell of this glass, which learned potentials quenched from the melt and DFT then relaxed. One cell's values scatter about the glass's. The melts were cooled under a load, which was chosen to bring six trial glasses near their measured densities. So fast a quench leaves more disorder than a real glass has, and the composition may really crystallise or unmix. VASP then calculated the cells in r²SCAN+rVV10 at one k-point, without spin. A cell counts as relaxed if no force is over 0.15 eV/Å. A learned potential proposes how the ions follow a strain or a field, and directions in which it slides are pinned. That can leave one cell's modulus a fifth too high. The moduli are Voigt's averages, an upper bound. Neighbours are counted within 0.4 Å of the sum of their covalent radii but not across four-membered rings, and their means are over the atoms. The mean bond length averages each kind of bond's median. The formation energy is from the elements' crystals and molecules, whose runs had their own cutoff and k-meshes, with no correction. The electrons' responses are plain r²SCAN's. The spectrum is of independent electrons on a finer mesh, with the empty bands raised by HSE06's shift. Tauc's line is fitted where α is 100,000 to 400,000 per cm. The index is at 1550 nm, from that spectrum alone. The index leaves out the defects' absorption, below the Tauc gap or under 0.25 eV in r²SCAN. A nearly gapless cell's index can be a fifth from the others'.", "check_against_measurements": {"summary": "Against measurements on chalcogenide films and glasses, this method's mean error, and its root-mean-square error in a change, were: density 3% low and 4% (32 cases, and 1 with no value); Young's modulus 14% low and 20% (32 cases); index 7% high and 11% (18 cases); dielectric constant κ 4% high and 24% (8 cases, and 2 with no value); Tauc gap 22% low and 29% (27 cases). Over amorphous materials of all sorts, they were 1% high and 2% for 50 bond lengths, and 1% high and 13% for 53 coordination numbers. Between like materials the Tauc gap did no better than predicting no change. There were too few cases to judge dielectric constant κ. No formation energy or thermal conductivity was compared.", "properties": {"density": {"bar": "met", "least_change_taken_as_resolved": "10%"}, "Young's modulus": {"bar": "missed, with an error in a change of 20%, against a bar of 13% and 44% for predicting no change", "least_change_taken_as_resolved": "22%"}, "refractive index": {"bar": "missed, with an error in a change of 11%, against a bar of 3.5% and 22% for predicting no change", "least_change_taken_as_resolved": "13%"}, "mean bond length": {"bar": "missed, with an error in a change of 2.7% among films, against a bar of 2% and 22% for predicting no change", "least_change_taken_as_resolved": "4%"}, "mean coordination number": {"bar": "missed, with an error in a change of 13% (15% among films), against a bar of 10% and 69% for predicting no change", "least_change_taken_as_resolved": "17%"}}, "failed": {"Tauc gap, between like materials": "an error in a change of 29%, against a bar of 9% and 24% for predicting no change"}}, "atoms_in_the_cell": {"As": 28, "Se": 57, "Te": 15}, "density_g_per_cm3": 4.729, "youngs_modulus_gpa": 17.576, "mean_coordination": 2.28, "mean_bond_length_angstrom": 2.469, "formation_energy_ev_per_atom": 0.014, "bulk_modulus_gpa": 14.73, "shear_modulus_gpa": 6.754, "failures": [], "structure_from_the_learned_potential": {"cubic_cell_side_angstrom": 14.43, "positions_angstrom": {"As": [[5.083, 5.4, 4.011], [13.806, 9.97, 3.305], [9.54, 12.256, 8.708], [12.43, 9.118, 12.814], [1.62, 13.674, 10.736], [1.487, 9.319, 13.783], [0.603, 9.839, 5.476], [3.316, 4.396, 0.846], [8.332, 5.889, 8.341], [6.629, 6.055, 12.779], [4.505, 0.877, 0.159], [9.134, 11.118, 13.414], [3.597, 13.145, 1.073], [3.832, 11.726, 4.599], [4.631, 9.414, 0.786], [7.352, 3.027, 0.949], [1.108, 5.353, 8.56], [8.871, 0.922, 8.048], [10.84, 11.599, 2.277], [5.138, 0.087, 5.989], [6.615, 13.569, 12.069], [8.992, 13.15, 5.167], [13.19, 2.953, 14.077], [11.97, 6.355, 14.388], [8.935, 9.588, 6.851], [12.592, 4.71, 6.448], [8.679, 8.48, 1.602], [13.605, 13.394, 4.604]], "Se": [[1.586, 13.458, 14.174], [11.646, 10.442, 4.227], [2.913, 2.129, 1.472], [13.858, 10.472, 14.189], [11.077, 10.901, 11.915], [11.51, 14.028, 13.649], [6.055, 7.292, 10.787], [7.286, 2.512, 8.977], [0.888, 0.704, 4.597], [8.367, 0.997, 5.634], [13.816, 8.427, 10.906], [2.799, 5.387, 4.082], [0.972, 6.931, 13.717], [3.013, 13.411, 6.239], [12.707, 4.523, 11.123], [1.42, 0.692, 8.898], [8.58, 10.747, 2.478], [5.617, 4.855, 1.411], [10.542, 6.531, 8.969], [6.38, 0.972, 1.704], [9.121, 4.911, 6.272], [7.757, 11.509, 11.482], [13.74, 13.311, 11.451], [13.951, 2.341, 3.496], [7.546, 11.46, 7.564], [5.682, 13.142, 3.997], [2.341, 9.571, 1.563], [5.53, 9.465, 2.929], [10.309, 9.926, 8.826], [4.663, 5.487, 7.66], [5.853, 3.371, 5.069], [3.182, 4.171, 8.973], [0.345, 3.734, 6.953], [10.839, 12.949, 6.756], [2.015, 0.758, 12.623], [7.299, 7.948, 7.565], [8.305, 0.865, 11.983], [0.172, 12.176, 2.796], [12.351, 2.341, 11.913], [3.936, 2.026, 5.256], [11.094, 7.954, 1.674], [12.74, 0.87, 0.768], [3.463, 7.501, 7.708], [12.557, 13.534, 9.451], [8.901, 5.438, 12.233], [8.565, 3.062, 2.988], [5.825, 13.452, 9.772], [8.163, 8.909, 13.71], [10.464, 2.6, 8.378], [0.612, 4.56, 10.824], [13.056, 6.37, 4.811], [11.15, 4.102, 0.38], [5.983, 3.795, 12.212], [0.029, 12.008, 6.408], [10.312, 13.788, 3.177], [4.754, 10.315, 6.318], [5.011, 11.675, 14.238]], "Te": [[13.335, 8.223, 6.769], [9.649, 7.632, 11.111], [3.495, 10.379, 10.88], [9.071, 0.201, 14.356], [11.904, 2.622, 4.961], [3.566, 7.616, 11.318], [13.8, 10.275, 9.142], [3.865, 8.114, 5.164], [9.777, 5.321, 2.725], [4.99, 1.333, 9.194], [3.522, 4.25, 12.598], [13.261, 1.406, 8.525], [14.17, 6.297, 1.414], [8.328, 6.738, 4.631], [2.193, 10.518, 8.521]]}}, "structure_relaxed_by_dft": {"cubic_cell_side_angstrom": 14.405, "positions_angstrom": {"As": [[5.007, 5.463, 4.018], [13.741, 9.925, 3.195], [9.561, 12.288, 8.645], [12.355, 9.045, 12.691], [1.685, 13.698, 10.799], [1.501, 9.132, 13.601], [0.71, 9.896, 5.298], [3.262, 4.377, 0.941], [8.426, 5.841, 8.264], [6.828, 6.057, 12.77], [4.492, 0.871, 0.209], [9.107, 11.138, 13.337], [3.576, 13.109, 1.088], [3.795, 11.692, 4.676], [4.654, 9.405, 0.822], [7.333, 2.969, 1.093], [1.163, 5.163, 8.866], [8.652, 1.148, 7.938], [10.725, 11.55, 2.254], [5.137, 0.085, 6.069], [6.611, 13.591, 11.856], [8.888, 13.109, 5.137], [13.083, 2.899, 14.127], [11.866, 6.345, 14.339], [8.917, 9.526, 6.789], [12.809, 4.729, 6.529], [8.597, 8.433, 1.524], [13.547, 13.329, 4.51]], "Se": [[1.542, 13.474, 14.181], [11.65, 10.505, 4.23], [2.812, 2.097, 1.464], [13.907, 10.386, 13.967], [11.137, 10.988, 11.925], [11.424, 13.986, 13.693], [6.134, 7.148, 10.725], [6.988, 2.65, 8.882], [0.824, 0.687, 4.531], [8.107, 0.979, 5.5], [13.71, 8.244, 10.777], [2.697, 5.543, 4.022], [0.87, 6.763, 13.587], [2.983, 13.391, 6.277], [12.736, 4.347, 11.126], [1.354, 0.427, 8.737], [8.49, 10.642, 2.519], [5.575, 4.875, 1.579], [10.629, 6.612, 8.873], [6.272, 0.971, 1.874], [9.067, 4.937, 6.121], [7.79, 11.527, 11.366], [13.806, 13.17, 11.458], [13.864, 2.365, 3.49], [7.558, 11.423, 7.537], [5.681, 13.088, 4.104], [2.309, 9.494, 1.418], [5.415, 9.527, 3.048], [10.4, 9.994, 8.69], [4.65, 5.561, 7.644], [5.802, 3.466, 5.184], [3.425, 4.299, 9.226], [0.554, 3.687, 7.048], [10.762, 13.166, 6.687], [1.905, 0.861, 12.681], [7.302, 7.934, 7.654], [8.311, 0.933, 11.785], [0.167, 12.119, 2.696], [12.205, 2.226, 11.976], [3.941, 2.034, 5.292], [11.019, 7.995, 1.632], [12.562, 0.854, 0.914], [3.195, 7.446, 7.703], [12.594, 13.446, 9.471], [9.133, 5.579, 12.235], [8.603, 3.02, 3.08], [5.85, 13.431, 9.566], [8.109, 8.961, 13.598], [10.186, 2.909, 8.017], [0.683, 3.99, 10.961], [13.316, 6.28, 4.768], [11.058, 4.09, 0.403], [6.079, 3.763, 12.323], [14.386, 11.933, 6.363], [10.156, 13.743, 3.102], [4.792, 10.28, 6.361], [5.079, 11.651, 14.273]], "Te": [[13.656, 8.143, 6.711], [9.679, 7.76, 10.943], [3.727, 10.453, 10.827], [8.968, 0.289, 14.174], [11.922, 2.665, 5.13], [3.813, 7.777, 11.609], [13.87, 10.185, 9.136], [3.86, 8.077, 5.166], [9.672, 5.35, 2.706], [4.8, 1.321, 9.25], [3.659, 4.383, 12.717], [13.351, 1.332, 8.636], [14.087, 6.236, 1.353], [8.129, 6.783, 4.51], [2.279, 10.306, 8.506]]}}, "run_times": ["melt and quench on a learned NEP in LAMMPS, and an anneal on PET-MAD-S 1.6, 6 runs (100 atoms): 1,005 to 1,396 s each on 4 vCPUs (AMD EPYC).", "r²SCAN+rVV10 relaxation in VASP, 6 runs (100 atoms): 525 to 1,674 s each on 16 vCPUs (AMD EPYC, Intel Xeon).", "r²SCAN response to a field in VASP, with no result, 2 runs: 107 to 159 s each on 16 vCPUs (AMD EPYC).", "r²SCAN+rVV10 elastic constants in VASP, 6 runs (100 atoms): 925 to 1,337 s each on 16 vCPUs (AMD EPYC).", "HSE06 levels in VASP, 4 runs (100 atoms): 219 to 444 s each on 16 vCPUs (AMD EPYC).", "r²SCAN optical spectrum in VASP, 4 runs (100 atoms): 406 to 1,677 s each on 16 vCPUs (AMD EPYC, Intel Xeon).", "r²SCAN response to a field in VASP, 2 runs (100 atoms): 2,557 to 4,727 s each on 16 vCPUs (AMD EPYC).", "r²SCAN+rVV10 force constants in VASP, 2 runs (100 atoms): 481 to 749 s each on 16 vCPUs (AMD EPYC, Intel Xeon)."]}